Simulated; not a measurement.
{"formula": "Pd2VTe4", "space_group": "C2/m", "property": "magnetic ground state among collinear orders", "method": {"name": "r²SCAN", "program": "dft", "known_error": "On metals of V to Ni other than oxides and halides in our tests, it told rightly whether a magnet has a net moment or is an antiferromagnet in 82 of 96, made strong magnets' net moments 14% too large on average, and gave moments to 13 of 22 that have no magnetic order. Its competing phases and elements may have used any of our builds. Put on one zero, their energies agreed within 0.13 meV per atom in nine of ten, but about one magnetic run in fifty ended in another state."}, "notes": ["The moments are spins alone, and a site's is that within a sphere whose radius is about 0.4 of its atom's shortest bond.", "A label such as Te1 counts that element's sites, in the structure's order.", "The values with spin–orbit coupling rest on a further run, with no atom moved and the spins started along c. All the others leave it out.", "Plain r²SCAN's moments in the antiferromagnetic metals that we tested were about right where the measured ones are large, but 1 to 2 μB too high where those are about 2 μB or less. Plain r²SCAN also gives moments, small or large, to many metals that have no magnetic order."], "caution": "Some of these results are doubtful; see the notes after them.", "structure": {"cell": {"a": 13.248, "b": 4.109, "c": 7.056, "beta": 120.3}, "sites": [["Pd", "4i", 0.2586, 0, 0.2803], ["V", "2a", 0, 0, 0], ["Te", "4i", 0.1186, 0, 0.4516], ["Te", "4i", 0.3751, 0, 0.0423]], "relaxed_in": "r²SCAN", "starting_structure": "a calculated one from the Alexandria database"}, "values": {"magnetic_order": "antiferromagnetic", "kind_of_order_is_decided_in_this_method": true, "net_moment_μB_per_formula_unit": 0.0, "site_moments_μB": {"V": [2.04, -2.04], "Te1": [0.06, -0.06], "Te2": [0.09, -0.09]}, "with_spin_orbit": {"sizes_of_spin_moments_μB": {"V": 2.05}}, "without_it_on_the_same_k_points": {"sizes_of_spin_moments_μB": {"V": 2.05}}, "list_of_orders": [{"order": "the ground state's order (spins opposed in none of the V–V pairs at 4.10 Å, all at 6.92 Å, none at 7.07 Å and all at 7.11 Å)", "energy_meV_per_magnetic_atom": -30}, {"order": "spins opposed in none of the V–V pairs at 4.10 Å, none at 6.92 Å, all at 7.07 Å and all at 7.11 Å", "energy_meV_per_magnetic_atom": -24}, {"order": "parallel spins", "energy_meV_per_magnetic_atom": 0}, {"order": "spins opposed in none of the V–V pairs at 4.10 Å, all at 6.92 Å, all at 7.07 Å and none at 7.11 Å", "energy_meV_per_magnetic_atom": 0.5}, {"order": "spins opposed in all of the V–V pairs at 4.10 Å, half at 6.92 Å, all at 7.07 Å and half at 7.11 Å", "energy_meV_per_magnetic_atom": 30}]}, "ground_state": {"method": "r²SCAN", "program": "dft", "energy_above_hull_meV_per_atom": 54}, "notes_on_the_results": {"notes": ["By their coarse meshes of k-points, the list's energies can be several meV off.", "Spins are parallel out to 4.11 Å, and opposed in all of the V–V pairs at 6.94 Å and in none at 7.06 Å. The spins form alternating (100) layers, 5.7 Å apart.", "This is the lowest state found from seven collinear starts. The list's distances and energies, per V, are from rougher runs with fewer k-points, on the structure relaxed from parallel spins. With the two compared states relaxed and with the full k-points, this state lies 29 meV per V below parallel spins. The list leaves out further states, from +33 up."]}}